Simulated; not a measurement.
{"formula": "Ca3AuSn3Ge2", "space_group": "P-62m", "property": "Mössbauer parameters", "of": {"nucleus": "119Sn"}, "method": {"name": "r²SCAN", "program": "dft", "known_error": "In our tests its isomer shifts missed 27 measured ones by 0.12 mm/s on average, and its splittings were typically a quarter off, and too large for tin(II)."}, "notes": ["The parameters are for atoms at rest. Velocities are for the γ ray of 23.87 keV. The splitting has the sign of eQVzz, for the excited level's tabulated quadrupole moment Q of −132 mb (Stone, IAEA, INDC(NDS)-0833, 2021).", "The isomer shift is against CaSnO₃ or SnO₂, from the density at the nucleus by a straight line that is fitted to the measured shifts of 27 sites. How well it ranks similar crystals hasn't been tested.", "Spin–orbit coupling is left out, which can move the gradients at and beside Au and Sn. In our tests it moved some heavy elements' by next to nothing, and Bi's in Bi₂Se₃ by over half."], "structure": {"cell": {"a": 7.598, "c": 4.433}, "sites": [["Ca", "3f", 0.4054, 0, 0], ["Au", "1a", 0, 0, 0], ["Sn", "3g", 0.7467, 0, 0.5], ["Ge", "2d", "1/3", "2/3", 0.5]], "relaxed_in": "r²SCAN", "starting_structure": "a calculated one from the Alexandria database"}, "values": {"sites": {"Sn": {"isomer_shift_mm_per_s": 2.33, "quadrupole_splitting_mm_per_s": 0.73, "Vzz_1e21_V_per_m2": -8.35, "asymmetry": 0.55, "Vzz_axis": "along c"}}}, "ground_state": {"method": "r²SCAN", "program": "dft", "energy_above_hull_meV_per_atom": 69, "magnetic_order": "none"}, "notes_on_the_results": {"notes": ["By Löwdin's projections, Sn's valence shell holds 1.52 s and 2.76 p electrons, of which the p orbital along the axis of Vzz holds 1.07 electrons, and the two across it 0.84 each on average. These counts move charge from anions to cations, so they compare only between sites with like neighbours, and to about 0.03 electron. In our tests such counts followed large changes of a gradient, but not always those of about 10%. In a few test crystals an s electron was worth about +3.6 mm/s of shift, and a p electron −0.4."]}, "run_times": {"this_property": ["r²SCAN single point with electric field gradients (9 atoms, 2,299 k-points): 22 s on 16 vCPUs (AMD EPYC).", "r²SCAN single point with electric field gradients (9 atoms, 1,134 k-points): 54 s on 4 vCPUs (AMD EPYC).", "r²SCAN single point (9 atoms, 539 k-points): 36 s on 4 vCPUs (AMD EPYC).", "Together these used 12 vCPU-minutes."]}}